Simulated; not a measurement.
{"material": "Ni(111) on SiO₂(0001) (quartz structure)", "family": "metal films on oxides and halides", "design": {"metal": "Ni(111)", "substrate": "SiO2(0001)"}, "interface": "Ni(111) on SiO₂(0001) (quartz structure)", "metal_structure": "fcc", "model": "A clean film on a clean face, at 0 K. It is strained to a common cell with at least six of its atoms to a layer, and never to a smaller one or a multiple of that, even where the two lattices match, so it usually meets the face at many different sites. The work of adhesion is the work to part them, or twice the metal's surface energy if that is less. The contact angle follows from it by the Young–Dupré equation.", "method": "r²SCAN+rVV10 with PAW at 450 eV, in the DFT code. The learned potential PET-MAD searched for the face's reconstruction and the film's placing, and DFT relaxed the lowest that it found, with the ceramic's lower half held and the film's outer layers rigid. There is no dipole correction. Each material's crystal and surface energy, and an insulator's band edges, were calculated once beforehand, and aren't among this design's timed runs.", "check_against_measurements": {"summary": "The work of adhesion was compared with published wetting, mostly read at second hand (Harding 1970, Ogino 1973, Li 1992, Gladkikh 2015, and others). Nearly all is of liquid drops, whose works were divided by 0.78, the median ratio of the liquids' measured tensions to the calculated surface energies. On 46 pairs, changes were 0.73 J/m² off, against 0.84 for predicting none, but changes of substrate alone were no better than predicting none, and Fe, Co and Ni on silica came out about 1 J/m² too low. So the least change is supported only for a change of metal. A single contact angle, fitted to all pairs, does better, at 0.60. Pairs that reacted in the laboratory were left out, though some are allowed here, such as Ti on MgO. The angle was not scored, and the height and the barrier are unchecked. Three pairs that were found later, on Y₂O₃ and BaTiO₃, were missed by 0.4 to 0.6 J/m², and leave those figures nearly as they are. Only 16 of the listed crystals were compared, so the rest are unchecked, as are films of Sb, Bi and compounds.", "properties": {"work of adhesion": {"bar": "missed, with an error in a change of 0.73 J/m² where at most 0.45 was allowed, and 73% of signs right where 80% were needed", "least_change_taken_as_resolved": "0.8 J/m²"}}, "failed": {"a work of adhesion's change between two substrates": "an error in a change of 0.68 J/m², against a bar of 0.45 and 0.60 for predicting no change"}}, "warnings": ["The pair was screened for reactions by a potential with no spin, which can miss this metal's."], "caution": "Some of these results are doubtful; see the notes after them.", "work_of_adhesion_J_per_m2": 0.34, "work_to_part_J_per_m2": 0.34, "work_to_part_before_sides_relax_J_per_m2": 0.34, "work_to_part_by_PET_MAD_J_per_m2": 0.12, "given_back_as_sides_relax_J_per_m2": {"film": 0.0, "ceramic": 0.0}, "contact_angle_degrees": 150, "metal_surface_energy_J_per_m2": 2.47, "ceramic_surface_energy_mean_of_both_faces_J_per_m2": 0.79, "in_the_top_angstrom_of_a_cell_of_the_bare_face": "3 O and 2 Si", "area_angstrom2": 61.7, "film_principal_strains": [-0.045, -0.045], "angle_as_laid_between_film_shortest_in_plane_bond_and_face_shortest_repeat_degrees": 16.1, "k_mesh": [4, 4, 1], "electron_barrier_with_HSE06_edges_eV": 2.9, "ceramic_HSE06_gap_on_its_mesh_eV": 7.9, "barrier_range_over_the_middle_atoms_eV": 0.11, "barrier_definition": "The bulk's HSE06 conduction edge, lined up on the electrostatic potential at the slab's middle atoms, less the slab's r²SCAN+rVV10 Fermi level. The range is the span of those atoms' line-ups. That span is between single sites of a thin, relaxed slab, and isn't the mean's error. In 173 test designs the innermost atoms alone moved the mean by at most about 0.25 eV.", "bulk_HSE06_and_r2SCAN_edges_seconds_on_16_CPUs": 21, "structure_relaxed_by_PET_MAD": {"cell_angstrom": [[0.0, -8.44, 0.0], [7.309, -4.22, 0.0], [0.0, 0.0, 33.747]], "elements": ["O", "O", "O", "Si", "Si", "Si", "O", "O", "O", "O", "O", "O", "Si", "Si", "Si", "O", "O", "O", "O", "O", "O", "Si", "Si", "Si", "O", "O", "O", "O", "O", "O", "Si", "Si", "Si", "O", "O", "O", "O", "O", "O", "Si", "Si", "Si", "O", "O", "O", "O", "O", "O", "Si", "Si", "Si", "O", "O", "O", "O", "O", "O", "Si", "Si", "Si", "O", "O", "O", "O", "O", "O", "Si", "Si", "Si", "O", "O", "O", "O", "O", "O", "Si", "Si", "Si", "O", "O", "O", "Ni", "Ni", "Ni", "Ni", "Ni", "Ni", "Ni", "Ni", "Ni", "Ni", "Ni", "Ni", "Ni", "Ni", "Ni", "Ni", "Ni", "Ni", "Ni", "Ni", "Ni", "Ni", "Ni", "Ni", "Ni", "Ni", "Ni", "Ni", "Ni", "Ni", "Ni", "Ni", "Ni", "Ni", "Ni", "Ni", "Ni", "Ni", "Ni", "Ni", "Ni", "Ni", "Ni", "Ni", "Ni", "Ni", "Ni", "Ni", "Ni", "Ni", "Ni", "Ni"], "positions_angstrom": [[4.283, -10.373, 5.584], [1.847, -6.153, 5.584], [6.72, -6.153, 5.584], [3.694, -8.987, 6.124], [1.257, -4.767, 6.124], [6.13, -4.767, 6.124], [7.093, -11.983, 5.731], [4.657, -7.763, 5.731], [2.22, -3.543, 5.731], [2.231, -8.72, 5.5], [7.104, -8.72, 5.5], [4.667, -4.5, 5.5], [1.318, -7.563, 6.151], [6.191, -7.563, 6.151], [3.755, -3.343, 6.151], [1.113, -4.883, 7.738], [5.986, -4.883, 7.738], [3.549, -9.103, 7.738], [1.45, -7.615, 7.778], [6.323, -7.615, 7.778], [3.887, -3.395, 7.778], [2.37, -8.571, 8.711], [7.243, -8.571, 8.711], [4.807, -4.351, 8.711], [6.28, -9.734, 9.27], [3.844, -5.514, 9.27], [1.407, -1.294, 9.27], [3.076, -7.883, 9.984], [0.639, -3.663, 9.984], [5.512, -3.663, 9.984], [3.735, -6.518, 10.525], [1.298, -2.298, 10.525], [6.171, -10.738, 10.525], [0.341, -6.737, 11.128], [5.214, -6.737, 11.128], [2.777, -2.517, 11.128], [2.785, -5.953, 11.708], [0.349, -1.733, 11.708], [5.222, -10.173, 11.708], [1.306, -6.179, 12.306], [6.178, -6.179, 12.306], [3.742, -10.399, 12.306], [0.81, -4.779, 12.944], [5.68, -4.778, 12.938], [3.241, -9.003, 12.949], [1.32, -7.296, 13.488], [6.194, -7.294, 13.488], [3.757, -3.074, 13.488], [2.259, -8.448, 14.105], [7.134, -8.448, 14.099], [4.697, -4.229, 14.094], [6.289, -9.697, 14.672], [3.846, -5.474, 14.666], [1.412, -1.25, 14.692], [3.054, -7.835, 15.376], [0.615, -3.619, 15.375], [5.495, -3.626, 15.367], [3.588, -6.427, 15.926], [1.15, -2.217, 15.942], [6.027, -10.66, 15.924], [7.301, -10.995, 16.886], [4.866, -6.754, 16.884], [2.42, -2.56, 16.905], [2.547, -5.667, 16.92], [0.11, -1.47, 16.947], [4.978, -9.908, 16.914], [0.103, -6.851, 18.501], [4.978, -6.849, 18.498], [2.542, -2.631, 18.519], [5.955, -10.85, 19.163], [3.519, -6.634, 19.161], [1.094, -2.402, 19.205], [0.689, -8.274, 18.963], [5.57, -8.276, 18.932], [3.129, -4.058, 18.963], [0.125, -1.282, 18.55], [4.996, -9.72, 18.516], [2.559, -5.498, 18.524], [3.504, -9.904, 19.077], [1.062, -5.686, 19.07], [5.936, -5.695, 19.094], [5.698, -12.062, 22.168], [6.259, -14.336, 22.148], [6.823, -8.172, 22.174], [8.509, -14.989, 22.127], [7.387, -10.442, 22.178], [9.072, -8.821, 22.177], [3.451, -11.417, 22.174], [7.95, -12.713, 22.151], [9.638, -11.093, 22.173], [4.012, -5.247, 22.177], [10.202, -13.365, 22.163], [4.577, -7.523, 22.179], [5.138, -9.794, 22.186], [4.385, -12.392, 24.208], [4.95, -6.224, 24.205], [5.51, -8.496, 24.212], [7.198, -6.87, 24.192], [6.074, -10.77, 24.211], [7.759, -9.145, 24.211], [9.442, -15.96, 24.199], [6.635, -13.042, 24.195], [8.322, -11.42, 24.204], [10.008, -9.795, 24.21], [8.882, -13.693, 24.189], [3.26, -7.849, 24.207], [3.822, -10.12, 24.209], [3.074, -4.278, 26.246], [3.636, -6.55, 26.246], [4.198, -8.822, 26.246], [5.885, -7.199, 26.246], [4.761, -11.095, 26.246], [6.447, -9.472, 26.246], [8.134, -7.849, 26.246], [5.323, -13.367, 26.246], [7.01, -11.744, 26.246], [8.696, -10.121, 26.246], [7.572, -14.016, 26.246], [9.259, -12.393, 26.246], [9.821, -14.666, 26.246], [5.698, -12.069, 28.247], [6.26, -14.341, 28.247], [6.822, -8.173, 28.247], [8.509, -14.99, 28.247], [7.384, -10.446, 28.247], [9.071, -8.822, 28.247], [3.449, -11.419, 28.247], [7.947, -12.718, 28.247], [9.634, -11.095, 28.247], [4.011, -5.252, 28.247], [10.196, -13.367, 28.247], [4.573, -7.524, 28.247], [5.136, -9.796, 28.247]]}, "structure_relaxed_by_DFT": {"cell_angstrom": [[0.0, -8.44, 0.0], [7.309, -4.22, 0.0], [0.0, 0.0, 33.747]], "elements": ["O", "O", "O", "Si", "Si", "Si", "O", "O", "O", "O", "O", "O", "Si", "Si", "Si", "O", "O", "O", "O", "O", "O", "Si", "Si", "Si", "O", "O", "O", "O", "O", "O", "Si", "Si", "Si", "O", "O", "O", "O", "O", "O", "Si", "Si", "Si", "O", "O", "O", "O", "O", "O", "Si", "Si", "Si", "O", "O", "O", "O", "O", "O", "Si", "Si", "Si", "O", "O", "O", "O", "O", "O", "Si", "Si", "Si", "O", "O", "O", "O", "O", "O", "Si", "Si", "Si", "O", "O", "O", "Ni", "Ni", "Ni", "Ni", "Ni", "Ni", "Ni", "Ni", "Ni", "Ni", "Ni", "Ni", "Ni", "Ni", "Ni", "Ni", "Ni", "Ni", "Ni", "Ni", "Ni", "Ni", "Ni", "Ni", "Ni", "Ni", "Ni", "Ni", "Ni", "Ni", "Ni", "Ni", "Ni", "Ni", "Ni", "Ni", "Ni", "Ni", "Ni", "Ni", "Ni", "Ni", "Ni", "Ni", "Ni", "Ni", "Ni", "Ni", "Ni", "Ni", "Ni", "Ni"], "positions_angstrom": [[4.283, -10.373, 5.584], [1.847, -6.153, 5.584], [6.72, -6.153, 5.584], [3.694, -8.987, 6.124], [1.257, -4.767, 6.124], [6.13, -4.767, 6.124], [7.093, -11.983, 5.731], [4.657, -7.763, 5.731], [2.22, -3.543, 5.731], [2.231, -8.72, 5.5], [7.104, -8.72, 5.5], [4.667, -4.5, 5.5], [1.318, -7.563, 6.151], [6.191, -7.563, 6.151], [3.755, -3.343, 6.151], [1.113, -4.883, 7.738], [5.986, -4.883, 7.738], [3.549, -9.103, 7.738], [1.45, -7.615, 7.778], [6.323, -7.615, 7.778], [3.887, -3.395, 7.778], [2.37, -8.571, 8.711], [7.243, -8.571, 8.711], [4.807, -4.351, 8.711], [6.28, -9.734, 9.27], [3.844, -5.514, 9.27], [1.407, -1.294, 9.27], [3.076, -7.883, 9.984], [0.639, -3.663, 9.984], [5.512, -3.663, 9.984], [3.735, -6.518, 10.525], [1.298, -2.298, 10.525], [6.171, -10.738, 10.525], [0.341, -6.737, 11.128], [5.214, -6.737, 11.128], [2.777, -2.517, 11.128], [2.785, -5.953, 11.708], [0.349, -1.733, 11.708], [5.222, -10.173, 11.708], [1.306, -6.179, 12.306], [6.178, -6.179, 12.306], [3.742, -10.399, 12.306], [0.813, -4.771, 12.926], [5.685, -4.771, 12.923], [3.246, -8.993, 12.928], [1.31, -7.303, 13.474], [6.182, -7.304, 13.473], [3.746, -3.083, 13.473], [2.248, -8.462, 14.086], [7.122, -8.462, 14.084], [4.684, -4.243, 14.082], [6.276, -9.73, 14.607], [3.836, -5.509, 14.603], [1.396, -1.284, 14.615], [3.036, -7.858, 15.357], [0.594, -3.636, 15.358], [5.471, -3.641, 15.354], [3.581, -6.44, 15.89], [1.14, -2.221, 15.898], [6.018, -10.665, 15.89], [7.308, -10.987, 16.82], [4.873, -6.752, 16.82], [2.431, -2.541, 16.826], [2.539, -5.662, 16.854], [0.103, -1.447, 16.87], [4.977, -9.886, 16.855], [0.109, -6.839, 18.445], [4.982, -6.836, 18.444], [2.547, -2.617, 18.449], [5.952, -10.852, 19.085], [3.515, -6.633, 19.083], [1.085, -2.41, 19.103], [0.71, -8.263, 18.878], [5.586, -8.263, 18.862], [3.149, -4.044, 18.868], [0.126, -1.268, 18.483], [4.998, -9.706, 18.467], [2.561, -5.485, 18.467], [3.496, -9.878, 18.998], [1.057, -5.66, 18.994], [5.932, -5.666, 19.011], [5.699, -12.064, 22.191], [6.259, -14.336, 22.187], [6.822, -8.171, 22.192], [8.509, -14.988, 22.171], [7.387, -10.441, 22.207], [9.071, -8.82, 22.202], [3.451, -11.418, 22.203], [7.949, -12.713, 22.188], [9.636, -11.093, 22.198], [4.011, -5.249, 22.201], [10.199, -13.366, 22.187], [4.575, -7.522, 22.207], [5.138, -9.794, 22.214], [4.387, -12.392, 24.238], [4.949, -6.224, 24.238], [5.511, -8.496, 24.241], [7.198, -6.872, 24.226], [6.074, -10.769, 24.241], [7.759, -9.144, 24.239], [9.445, -15.961, 24.233], [6.636, -13.041, 24.229], [8.322, -11.418, 24.236], [10.008, -9.795, 24.238], [8.884, -13.691, 24.225], [3.261, -7.848, 24.237], [3.823, -10.12, 24.239], [3.074, -4.277, 26.291], [3.636, -6.549, 26.291], [4.198, -8.822, 26.291], [5.885, -7.199, 26.291], [4.761, -11.094, 26.291], [6.447, -9.471, 26.291], [8.134, -7.848, 26.291], [5.323, -13.366, 26.291], [7.01, -11.743, 26.291], [8.696, -10.12, 26.291], [7.572, -14.015, 26.291], [9.259, -12.392, 26.291], [9.821, -14.665, 26.291], [5.698, -12.068, 28.292], [6.26, -14.34, 28.292], [6.822, -8.172, 28.292], [8.509, -14.989, 28.292], [7.384, -10.445, 28.292], [9.071, -8.822, 28.292], [3.449, -11.419, 28.292], [7.947, -12.717, 28.292], [9.634, -11.094, 28.292], [4.011, -5.251, 28.292], [10.196, -13.366, 28.292], [4.573, -7.523, 28.292], [5.136, -9.796, 28.292]]}, "notes_on_the_results": {"known_limit": "The work to part is the strained film's, while the metal's surface energy is the unstrained one. The contact angle, the cap on the work of adhesion and any interface energy therefore mix the two, and may be biased where the strain changes the film's area by over 5%, as it does in this cell. The size of that bias wasn't calculated. "}, "run_times": ["search of a film's placings with PET-MAD (133 atoms): 96 s on 16 vCPUs (AMD EPYC).", "r²SCAN+rVV10 relaxation of a slab (133 atoms): 516 s on 60 vCPUs (Intel Xeon).", "r²SCAN+rVV10 relaxation of a slab, 4 runs (52 to 81 atoms): 89 to 145 s each on 16 vCPUs (AMD EPYC).", "r²SCAN+rVV10 levels of a slab (133 atoms): 340 s on 60 vCPUs (Intel Xeon)."]}